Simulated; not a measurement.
{"formula": "Ni6Rh5Cu", "space_group": "Cmmm", "property": "plasma frequency and Fermi velocity", "method": {"name": "r²SCAN", "program": "The DFT code and BoltzTraP2 26.3.1", "known_error": "In our tests on 28 metals, its plasma frequencies missed the measured ones by 13% in the median and were mostly too high, most of all in the magnets Fe and FeSn, at 1.7 and 2.6 times the measured."}, "notes": ["BoltzTraP2 interpolated the bands from 4354 irreducible k-points. The sums over the Fermi surface are at 300 K, without spin–orbit coupling. The plasma frequency is Drude's, unscreened. All electrons are taken to have one mean free path λ, which isn't calculated. Correlations that make electrons heavier are left out.", "These are the figures of the magnetic order that is given, and can change much with that order.", "The remaining notes are on the crystal's structure and ground state.", "r²SCAN can give a metal moments that are too large, or that the real one lacks, and can choose the wrong order."], "caution": "The crystal's structure or ground state is in some doubt; see the notes after the results.", "values": {"plasma_frequency_eV": 5.0, "rms_fermi_velocity_1e5_m_per_s": 3.84, "resistivity_times_mean_free_path_1e-16_ohm_m2": 9.76, "lowest_plasma_frequency_eV": 4.56, "highest_plasma_frequency_eV": 5.28, "resistivity_times_mean_free_path_along_best_axis_1e-16_ohm_m2": 9.02, "resistivity_times_mean_free_path_along_worst_axis_1e-16_ohm_m2": 11.3, "spin_polarisation_of_current_percent": 56}, "structure": {"cell": {"a": 3.678, "b": 11.042, "c": 7.222}, "sites": [["Ni", "4k", 0, 0, 0.2521], ["Ni", "8n", 0, 0.3344, 0.2513], ["Rh", "2b", 0.5, 0, 0], ["Rh", "4i", 0, 0.1673, 0], ["Rh", "4j", 0, 0.1655, 0.5], ["Cu", "2c", 0.5, 0, 0.5]], "relaxed_in": "r²SCAN", "starting_structure": "a calculated one from the Alexandria database"}, "ground_state": {"method": "r²SCAN", "program": "dft", "energy_above_hull_meV_per_atom": 33, "magnetic_order": "ferromagnetic"}, "notes_on_the_results": {"notes": ["The plasma frequency is 5.28 eV along a, 5.12 along b and 4.56 along c, with a root mean square of 5.00.", "The resistivity times λ is 9.02 × 10⁻¹⁶ Ω m² along a, 9.30 along b and 11.3 along c, with a harmonic mean of 9.76.", "The mean plasma frequency is 4.42 eV for the majority spin and 2.33 eV for the minority spin, which add in squares. In these sums the two spins have 0.21 and 0.58 states per eV and atom, with root-mean-square velocities of 6.55 and 2.09 × 10⁵ m/s. With one relaxation time, the current's spin polarisation is 56%, in favour of the majority spin.", "The remaining notes are on the crystal's structure and ground state.", "The ground state leaves out spin–orbit coupling, which is strong on Rh, and can change or remove the moments, and with them the order and any gap."]}, "run_times": {"this_property": ["r²SCAN single point with band energies, 28 runs (12 atoms, 600 k-points, spin-polarised): from 22 s (bands at 280 k-points) to 1.8 min (bands at 252 k-points) on 16 vCPUs, summing to 26 min.", "BoltzTraP2, band interpolation and Boltzmann transport, 4 runs (12 atoms): from 23 s (24 bands, 102 irreducible k-points) to 42 s (25 bands, 1,680 irreducible k-points) on 4 vCPUs (AMD EPYC), summing to 2.0 min.", "BoltzTraP2, band interpolation and Boltzmann transport (12 atoms, 25 bands, 4,354 irreducible k-points): 81 s on 32 vCPUs (Intel Xeon).", "Together these used 7.8 vCPU-hours."]}}